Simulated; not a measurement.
{"formula": "MgMn2V4O12", "space_group": "C2", "property": "magnetic ordering temperature, exchange couplings and magnons", "method": {"name": "r²SCAN+U (U = 1.7 eV on Mn and 1 eV on V) fit to collinear orders' energies, with a classical Monte Carlo", "program": "The DFT code and UppASD 6.0.2", "known_error": "On oxides and fluorides with a U it was mostly too low, and came within a quarter of the measured ordering temperature for 7 of 9 in our first test but only 1 of 11 in a second, where it gave 0.1 to 2 times the measured one, and it was far too high for a ferromagnetic iodide."}, "notes": ["The couplings are from the energies of collinear orders, with the relaxed crystal held. 24 runs were made, in cells of up to 38 atoms. The k-meshes have 18 to 36 points.", "The magnons are from linear spin-wave theory without anisotropy.", "The Curie–Weiss temperature is much rougher than an ordering temperature, and can have the wrong sign where couplings compete.", "A coupling's neighbours are the number of such pairs that an atom of its first site has, on average.", "With a U the couplings and magnons may still be too strong. Classical spins order too low, which can hide that in the temperature.", "An element's sites are numbered as they come in the structure.", "The remaining notes are on the crystal's structure and ground state.", "In our tests on oxides, the gap in r²SCAN with a U missed measured ones by 0.5 eV on average, and was about as often too wide as too narrow.", "r²SCAN+U can choose the wrong magnetic order, or give one to a crystal that really has none."], "structure": {"cell": {"a": 10.759, "b": 8.959, "c": 5.654, "beta": 113.76}, "sites": [["Mg", "2a", 0, -0.0051, 0], ["Mn", "2a", 0, 0.3547, 0], ["Mn", "2b", 0, 0.179, 0.5], ["V", "4c", 0.2055, 0.8512, 0.4476], ["V", "4c", 0.21, 0.6588, 0.9543], ["O", "4c", 0.1079, 0.1617, 0.9134], ["O", "4c", 0.1224, 0.3488, 0.4191], ["O", "4c", 0.126, 0.0193, 0.4134], ["O", "4c", 0.1419, 0.4978, 0.9803], ["O", "4c", 0.1425, 0.8057, 0.1144], ["O", "4c", 0.1491, 0.7348, 0.6238]], "relaxed_in": "r²SCAN+U (U = 1.7 eV on Mn and 1 eV on V)", "starting_structure": "a calculated one from the Materials Project"}, "values": {"neel_temperature_K": 56, "mean_field_temperature_K": 106, "curie_weiss_temperature_K": 20, "model_keeps_the_order": true, "magnon_bandwidth_meV": 61, "fastest_magnon_speed_km_per_s": 2.5, "slowest_magnon_speed_km_per_s": 1.8, "mean_spins_with_what_they_induce_μB": {"Mn1": 5.0, "Mn2": 5.0, "V2": 1.0}, "chief_couplings": [{"pair": "Mn2–V2", "distance_Å": 3.4, "neighbours": 2, "spins": "parallel", "J_meV": 4.7}, {"pair": "Mn2–V2", "distance_Å": 4.78, "neighbours": 2, "spins": "parallel", "J_meV": 0.7}, {"pair": "Mn2–V2", "distance_Å": 5.05, "neighbours": 2, "spins": "opposed", "J_meV": -0.5}, {"pair": "Mn2–V2", "distance_Å": 5.36, "neighbours": 2, "spins": "opposed", "J_meV": -1.0}, {"pair": "Mn1–V2", "distance_Å": 3.5, "neighbours": 2, "spins": "opposed", "J_meV": -4.3}, {"pair": "Mn1–V2", "distance_Å": 3.61, "neighbours": 2, "spins": "parallel", "J_meV": 13.2}, {"pair": "Mn2–Mn2", "distance_Å": 5.65, "neighbours": 2, "spins": "parallel", "J_meV": 0.6}, {"pair": "V2–V2", "distance_Å": 5.65, "neighbours": 2, "spins": "parallel", "J_meV": 0.8}, {"pair": "Mn1–Mn2", "distance_Å": 5.75, "neighbours": 2, "spins": "parallel", "J_meV": -0.2}]}, "ground_state": {"method": "r²SCAN+U", "program": "dft", "energy_above_hull_meV_per_atom": 87, "magnetic_order": "antiferromagnetic"}, "notes_on_the_results": {"notes": ["They are fitted to E = −Σ J e·e over pairs of unit vectors, so a positive J favours parallel spins. There are 16 couplings, out to 5.8 Å, which take in those of longer bonds. Of the couplings, 7 are too small to tell from none, and taken as none. The fit misses the energies by 0.15 meV per spin, where those energies span 24 meV per spin.", "All of one atom's couplings add up to: Mn1 +34.5, Mn2 +14.6, V2 +25.9 meV. In such a sum each counts as positive where it favours this order. In the model, parallel spins lie 5.8 meV per spin above this order, with the structure held.", "In the model this order is stable against every small turn, so no spiral, canting or other order lies lower.", "With the same couplings, quantum spins that all had one S would have mean-field and Curie–Weiss temperatures (S + 1)/S times as large as these classical ones. But the model's moments differ in size, and if the real spins do too, no such factor holds."]}, "run_times": {"this_property": ["r²SCAN+U single point, 20 runs (spin-polarised): from 15 s (19 atoms, 36 k-points) to 40 s (38 atoms, 30 k-points) on 16 vCPUs (AMD EPYC), summing to 9.7 min.", "r²SCAN+U single point, 4 runs (19 atoms, 36 k-points, spin-polarised): 29 to 42 s each on 4 vCPUs (AMD EPYC), summing to 2.3 min.", "UppASD, classical Heisenberg Monte Carlo temperature scan with the model's ground state and spin waves (8 spins and 34 couplings per cell, supercells of some thousands of spins): 27 s on 16 vCPUs (AMD EPYC).", "Together these used 2.9 vCPU-hours."]}}